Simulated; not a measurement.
{"formula": "BaCuO2(O2)", "space_group": "P-1", "property": "infrared spectrum", "method": {"name": "r²SCAN, from the harmonic vibrations at Γ and the Born charges, with those charges from Berry phases, and with the electronic permittivity in HSE06", "program": "dft", "known_error": "In our tests of r²SCAN on 200 measured infrared and Raman lines of 41 crystals, half of the frequencies were within 1.6% and nine in ten within 7%, soft ones worst, but no intensity was compared with a measurement; none of those tests was on a magnet."}, "notes": ["In our tests HSE06's electronic permittivity was 5% below the measured one in MnO, and 7 to 25% below PBEsol+U's in four oxides.", "By symmetry, the optical modes are 18Ag, seen in Raman spectra alone; and 15Au, seen in infrared spectra alone.", "Only a few kinds of bond are examined in naming a mode's motion, so it may also stretch others.", "The lines are at their harmonic, transverse frequencies. Stability away from Γ wasn't calculated. Intensities are areas, averaged over directions and for a mole of the formula as it's written. A relative one has the largest as 100, and is null where symmetry forbids the line. Only the main shares of the kinetic energy are given.", "The remaining notes are on the crystal's structure and ground state.", "Where the moments lie on non-metals, the gap in r²SCAN can be far narrower than a hybrid functional's.", "r²SCAN can choose the wrong magnetic order, or give one to a crystal that really has none."], "structure": {"cell": {"a": 4.626, "b": 5.967, "c": 6.835, "alpha": 72.58, "beta": 86.85, "gamma": 85.14}, "sites": [["Ba", "2i", 0.22, 0.0949, 0.2058], ["Cu", "2i", 0.1868, 0.3914, 0.6494], ["O", "2i", 0.0675, 0.6947, 0.5058], ["O", "2i", 0.2622, 0.0988, 0.8063], ["O", "2i", 0.3229, 0.6162, 0.1267], ["O", "2i", 0.4649, 0.518, 0.7711]], "relaxed_in": "r²SCAN", "starting_structure": "a calculated one from the Alexandria database"}, "values": {"infrared_active_lines": 15, "strongest_line_cm-1": 670, "its_intensity_km_per_mol": 557, "total_intensity_km_per_mol": 1797, "highest_polar_longitudinal_frequency_cm-1": 1157, "lines": [{"frequency_cm-1": 74, "symmetry": "Ag", "relative_intensity": null, "raman_active": true, "kinetic_energy": "Ba 78%"}, {"frequency_cm-1": 79, "symmetry": "Ag", "relative_intensity": null, "raman_active": true, "kinetic_energy": "Ba 71%, O 22%"}, {"frequency_cm-1": 95, "symmetry": "Au", "relative_intensity": 12, "raman_active": false, "kinetic_energy": "Ba 44%, O 33%, Cu 23%"}, {"frequency_cm-1": 95, "symmetry": "Au", "relative_intensity": 9, "raman_active": false, "kinetic_energy": "O 40%, Ba 40%, Cu 20%"}, {"frequency_cm-1": 112, "symmetry": "Ag", "relative_intensity": null, "raman_active": true, "kinetic_energy": "Ba 89%"}, {"frequency_cm-1": 123, "symmetry": "Ag", "relative_intensity": null, "raman_active": true, "kinetic_energy": "O 38%, Cu 36%, Ba 26%"}, {"frequency_cm-1": 146, "symmetry": "Au", "relative_intensity": 23, "raman_active": false, "kinetic_energy": "Ba 46%, Cu 28%, O 26%"}, {"frequency_cm-1": 148, "symmetry": "Ag", "relative_intensity": null, "raman_active": true, "kinetic_energy": "O 62%, Ba 27%"}, {"frequency_cm-1": 156, "symmetry": "Au", "relative_intensity": 1, "raman_active": false, "kinetic_energy": "O 64%, Cu 32%"}, {"frequency_cm-1": 173, "symmetry": "Au", "relative_intensity": 6, "raman_active": false, "kinetic_energy": "O 84%"}, {"frequency_cm-1": 186, "symmetry": "Ag", "relative_intensity": null, "raman_active": true, "kinetic_energy": "O 80%, Cu 18%"}, {"frequency_cm-1": 201, "symmetry": "Ag", "relative_intensity": null, "raman_active": true, "kinetic_energy": "O 65%, Cu 30%"}, {"frequency_cm-1": 213, "symmetry": "Au", "relative_intensity": 0, "raman_active": false, "kinetic_energy": "O 98%", "motion": "turns O₂ groups"}, {"frequency_cm-1": 226, "symmetry": "Ag", "relative_intensity": null, "raman_active": true, "kinetic_energy": "O 89%"}, {"frequency_cm-1": 231, "symmetry": "Ag", "relative_intensity": null, "raman_active": true, "kinetic_energy": "O 69%, Cu 30%"}, {"frequency_cm-1": 250, "symmetry": "Au", "relative_intensity": 12, "raman_active": false, "kinetic_energy": "O 92%"}, {"frequency_cm-1": 257, "symmetry": "Ag", "relative_intensity": null, "raman_active": true, "kinetic_energy": "O 81%, Cu 19%"}, {"frequency_cm-1": 272, "symmetry": "Ag", "relative_intensity": null, "raman_active": true, "kinetic_energy": "O 80%, Cu 19%"}, {"frequency_cm-1": 303, "symmetry": "Au", "relative_intensity": 16, "raman_active": false, "kinetic_energy": "O 78%, Cu 22%"}, {"frequency_cm-1": 322, "symmetry": "Au", "relative_intensity": 10, "raman_active": false, "kinetic_energy": "O 80%, Cu 19%"}, {"frequency_cm-1": 337, "symmetry": "Ag", "relative_intensity": null, "raman_active": true, "kinetic_energy": "O 68%, Cu 32%"}, {"frequency_cm-1": 353, "symmetry": "Au", "relative_intensity": 31, "raman_active": false, "kinetic_energy": "O 92%"}, {"frequency_cm-1": 365, "symmetry": "Ag", "relative_intensity": null, "raman_active": true, "kinetic_energy": "O 77%, Cu 22%"}, {"frequency_cm-1": 486, "symmetry": "Au", "relative_intensity": 3, "raman_active": false, "kinetic_energy": "O 100%", "motion": "turns O₂ groups"}, {"frequency_cm-1": 502, "symmetry": "Ag", "relative_intensity": null, "raman_active": true, "kinetic_energy": "O 98%", "motion": "turns O₂ groups"}, {"frequency_cm-1": 557, "symmetry": "Ag", "relative_intensity": null, "raman_active": true, "kinetic_energy": "O 90%", "motion": "stretches Cu–O"}, {"frequency_cm-1": 575, "symmetry": "Au", "relative_intensity": 21, "raman_active": false, "kinetic_energy": "O 90%", "motion": "stretches Cu–O"}, {"frequency_cm-1": 600, "symmetry": "Ag", "relative_intensity": null, "raman_active": true, "kinetic_energy": "O 89%", "motion": "stretches Cu–O"}, {"frequency_cm-1": 603, "symmetry": "Au", "relative_intensity": 41, "raman_active": false, "kinetic_energy": "O 83%, Cu 17%", "motion": "stretches Cu–O"}, {"frequency_cm-1": 670, "symmetry": "Au", "relative_intensity": 100, "raman_active": false, "kinetic_energy": "O 67%, Cu 33%", "motion": "stretches Cu–O"}, {"frequency_cm-1": 674, "symmetry": "Ag", "relative_intensity": null, "raman_active": true, "kinetic_energy": "O 74%, Cu 26%", "motion": "stretches Cu–O"}, {"frequency_cm-1": 1146, "symmetry": "Au", "relative_intensity": 37, "raman_active": false, "kinetic_energy": "O 100%", "motion": "stretches O–O"}, {"frequency_cm-1": 1180, "symmetry": "Ag", "relative_intensity": null, "raman_active": true, "kinetic_energy": "O 100%", "motion": "stretches O–O"}]}, "ground_state": {"method": "r²SCAN", "program": "dft", "energy_above_hull_meV_per_atom": 83, "magnetic_order": "antiferromagnetic"}, "notes_on_the_results": {"notes": ["The Born charges, as means over directions and each element's atoms, are 2.84 for Ba, 1.45 for Cu and −1.07 for O. A line's dipole needn't follow from the mean Born charges, since their principal values run from 0.51 to 2.59 for Cu and from −2.72 to 0.67 for O."]}, "run_times": {"this_property": ["r²SCAN finite-difference Γ-point phonons with their ground state (12 atoms, 120 k-points, spin-polarised): 8.2 min on 16 vCPUs (AMD EPYC).", "r²SCAN single point with Berry-phase polarisation, 37 runs (12 atoms, 336 k-points, spin-polarised): 24 to 36 s each on 16 vCPUs (AMD EPYC), summing to 18 min.", "HSE06 single point (12 atoms, 48 k-points, spin-polarised): 59 s on 16 vCPUs (AMD EPYC).", "HSE06 DFPT permittivity and Born charges with their ground state (12 atoms, 48 k-points, further k-points of its own for the field's response, spin-polarised): 5.3 min on 32 vCPUs (AMD EPYC).", "Together these used 10 vCPU-hours."]}}